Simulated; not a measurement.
{"formula": "CuRh2S4", "space_group": "Fd-3m", "property": "orbital make-up of the electronic states", "method": {"name": "r²SCAN, with Löwdin's projections of the states", "program": "our DFT code", "known_error": "In our tests on 61 crystals, our DFT code and VASP agreed within 0.05 eV on a centre and 1 point on a share nine times in ten, but another choice of orbitals often changes a share by 10 to 60% of itself, and typically moves a centre by 0.1 eV, or by 0.3 for an early metal's d and 0.7 for a metal's p."}, "notes": ["Our DFT code projects the states on free atoms' orbitals, made orthogonal by Löwdin's method, and our own script averages over energy, so counts and shares are approximate.", "A shell's centre is the mean energy of the middle 80% of its filled states, over all its element's atoms, and its marks are the means around their 10% and 90% points. Its count includes its share of the bonds, so a formally empty shell has one too.", "Energies are from the Fermi level, and states are counted down to −12 eV, or −17 for S 3p. A shell may have gaps between its marks, so its centre is a mean and needn't be a level. Weight in a distant band can pull a mark far out, and the centre too.", "Densities of states are of both spins, and are converged to about 5%, except beside narrow peaks and in dips. Those at the Fermi level are averaged over about 0.1 eV, so beside a steep edge they take in its tail.", "The rest of the states lies in shells that aren't named, such as most elements' outer s, or in no orbital, as between the atoms. Most metals' empty p shells aren't projected on, so their neighbours' counts and shares take in part of that weight."], "structure": {"origin_choice": 2, "cell": {"a": 9.804}, "sites": [["Cu", "8a", 0.125, 0.125, 0.125], ["Rh", "16d", 0.5, 0.5, 0.5], ["S", "32e", 0.2588, 0.2588, 0.2588]], "relaxed_in": "r²SCAN", "starting_structure": "a measured one from the Crystallography Open Database"}, "values": {"filled_shells": {"Cu 3d": {"electrons_per_atom": 9.6, "centre_eV": -2.49, "lower_mark_eV": -4.4, "upper_mark_eV": -1.2}, "Rh 4d": {"electrons_per_atom": 7.8, "centre_eV": -2.85, "lower_mark_eV": -5.6, "upper_mark_eV": -0.8}, "S 3p": {"electrons_per_atom": 4.5, "centre_eV": -3.94, "lower_mark_eV": -6.1, "upper_mark_eV": -0.8}}, "states_at_the_fermi_level_per_eV_per_atom": 0.75, "mean_states_per_eV_per_atom_in_ranges_from_the_fermi_level": {"−1.5 to 0 eV": 0.89, "−0.3 to 0 eV": 0.57, "0 to 0.3 eV": 0.48, "0 to 1.5 eV": 0.16}, "shares_at_the_fermi_level_percent": {"S 3p": 59, "Rh 4d": 25, "Cu 3d": 14, "the rest": 2}, "states_at_the_fermi_level_per_eV_per_atom_of_its_element": {"Cu 3d": 0.73, "Rh 4d": 0.66, "S 3p": 0.77}}, "ground_state": {"method": "r²SCAN", "program": "our DFT code", "energy_above_hull_meV_per_atom": 0, "magnetic_order": "none"}, "notes_on_the_results": {"notes": ["Within 1.5 eV of the Fermi level the density of states, per eV and atom and averaged over about 0.1 eV, is highest (1.52) at −1.35 eV. It stays above half of that from −2.93 to −0.93 eV. Unaveraged, it is under 0.002, as in a gap or a very light band, from about +0.18 to +1.13 eV."]}, "run_times": {"this_property": ["Our DFT code, r²SCAN single point with density of states (14 atoms, 7×7×7 k-mesh, 12×12×12 k-mesh for the density of states): 9 s on 16 vCPUs (AMD EPYC)."]}}